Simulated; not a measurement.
{"formula": "La2AgAlSe5", "space_group": "Cmc2_1", "property": "spin–orbit splittings at the band edges", "method": {"name": "r²SCAN with spin–orbit coupling", "program": "dft", "known_error": "In our tests on 11 semiconductors with no atom heavier than tellurium, r²SCAN's split-off energies were typically 5% under the measured ones (in Carrier and Wei, arXiv:cond-mat/0403409), while its gaps are usually too narrow, and its spin splittings have had only one test against measurement (Sakano et al., arXiv:1205.3005)."}, "notes": ["The bands, and so the gap, were made self-consistent with spin–orbit coupling, with no atom moved.", "Coordinates of k are in the reciprocal axes of the conventional cell.", "The remaining notes are on the crystal's structure and ground state.", "r²SCAN+rVV10 puts Cu's and Ag's filled d levels too high, so such a compound's gap is typically 0.6 to 1.1 eV too narrow, and can close."], "values": {"r²SCAN_gap_without_the_coupling_eV": 1.47, "r²SCAN_gap_with_the_coupling_eV": 1.44, "valence_top_at": "near k = (0.19, 1, 0)", "conduction_bottom_at": "near k = (0, 0.33, 0)", "valence_spin_splitting_meV": 26, "conduction_spin_splitting_meV": 0}, "structure": {"cell": {"a": 4.101, "b": 18.162, "c": 11.917}, "sites": [["Ag", "4a", 0, 0.2234, 0], ["La", "4a", 0, 0.1217, 0.3401], ["La", "4a", 0, 0.1273, 0.7216], ["Al", "4a", 0, 0.43, 0.5721], ["Se", "4a", 0, 0.0417, 0.9683], ["Se", "4a", 0, 0.2925, 0.3493], ["Se", "4a", 0, 0.3146, 0.6664], ["Se", "4a", 0, 0.3669, 0.0266], ["Se", "4a", 0, 0.4967, 0.746]], "relaxed_in": "r²SCAN+rVV10", "starting_structure": "a calculated one from the Alexandria database"}, "ground_state": {"method": "r²SCAN+rVV10", "program": "dft", "energy_above_hull_meV_per_atom": 32, "magnetic_order": "none"}, "notes_on_the_results": {"notes": ["Without the coupling, neither edge is a threefold level that lies clear of the other bands, so no split-off energy is given.", "Spins at the valence edge: the band's two branches lie 26 meV apart, with their spins along [0 1 0]. The edge is a valley away from the k-points at which time reversal makes them meet, so it has no linear coefficient.", "Spins at the conduction edge: the band's two branches lie within 1 meV of each other. The edge lies 0.115 Å⁻¹ from Γ, where time reversal makes them meet, and 11 meV lower than the band there. That is more than the splitting, so the edge has been moved by something else, and no linear coefficient describes it."]}, "run_times": {"this_property": ["r²SCAN single point, 2 runs (18 atoms): 19 s (24 k-points) and 39 s (80 k-points) on 4 vCPUs (AMD EPYC).", "r²SCAN single point with band energies, 2 runs (18 atoms, 24 k-points): 18 s (bands at 48 k-points) and 18 s (bands at 32 k-points) on 16 vCPUs (AMD EPYC).", "r²SCAN single point with band energies (18 atoms, 24 k-points, bands at 8 k-points): 29 s on 4 vCPUs (AMD EPYC).", "r²SCAN+SOC single point with band energies (18 atoms, 24 k-points, with a search for the band edges over many further k-points): 2.4 min on 16 vCPUs (AMD EPYC).", "Together these used 54 vCPU-minutes."]}}